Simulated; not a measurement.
{"formula": "C3HO6Tb", "space_group": "Pnma", "property": "phonon spectrum", "method": {"name": "harmonic phonons by finite displacements in r²SCAN+rVV10", "program": "Our DFT code for the forces and phonopy 4.13 for the interpolation, with our own scripts for the force constants and sums", "known_error": "In our tests of r²SCAN, 11 of 136 crystals with a measured structure had an imaginary mode, and in 7 crystals whose lowest mode was at 20i to 73i cm⁻¹, VASP's lay within 9 cm⁻¹ of it."}, "notes": ["The force constants are from frozen waves at 8 distinct wavevectors, on a superlattice that is at least 13 Å across.", "The LO–TO splitting is from Born charges and ε∞ found by perturbation theory in our DFT code with r²SCAN.", "The zone's boundary is listed only where a wave doubles the cell.", "The dispersion's lines are in the reciprocal axes of the conventional cell, and run from Γ up to the wave that doubles the primitive cell. A point with * is interpolated, which is least sure for the lowest branches, and can make a real mode imaginary. At ζ = 0 the longitudinal modes have their shift for that direction. Only the lowest and the highest modes are listed, and … stands for the rest.", "A negative frequency is an imaginary one.", "Wavevectors q are in the reciprocal axes of the conventional cell.", "Our tests of these vibrations against measurement had no crystal with a partly filled 4f shell in the core.", "The remaining notes are on the crystal's structure and ground state.", "Tb is calculated as trivalent, with its 4f electrons held in the core, so their moment and levels are left out. Its PAW file is pslibrary's, regenerated with an added f projector that was set by agreement with VASP.", "Tb's filled 4f level can really lie above the anions' bands, and narrow the gap greatly.", "The gap in r²SCAN+rVV10 is usually too narrow, unless a real 4f level lies inside it."], "caution": "Some of these results are doubtful; see the notes after them.", "structure": {"cell": {"a": 6.984, "b": 10.495, "c": 6.546}, "sites": [["Tb", "4c", 0.2017, 0.25, 0.1334], ["H", "4c", 0.2837, 0.25, 0.6192], ["C", "4c", 0.1281, 0.25, 0.6297], ["C", "8d", 0.0958, 0.5211, 0.9516], ["O", "4c", 0.0348, 0.25, 0.4629], ["O", "4c", 0.0543, 0.25, 0.8029], ["O", "8d", 0.0877, 0.6238, 0.8506], ["O", "8d", 0.24, 0.0456, 0.9794]], "relaxed_in": "r²SCAN+rVV10", "starting_structure": "a measured one from the Crystallography Open Database"}, "values": {"has_imaginary_modes": true, "most_imaginary_frequency_cm-1": -40, "most_imaginary_at": "Γ", "highest_frequency_cm-1": 3146, "optical_frequencies_at_gamma_cm-1": [-40, 58, 60, 73, 75, 79, 94, 104, 104, 110, 119, 130, 134, 140, 141, 151, 153, 155, 160, 160, 161, 164, 175, 178, 191, 193, 194, 195, 202, 208, 212, 214, 216, 220, 220, 226, 227, 242, 244, 245, 245, 249, 255, 256, 257, 266, 268, 273, 275, 283, 284, 286, 290, 298, 300, 300, 304, 308, 314, 318, 330, 399, 408, 410, 434, 487, 488, 499, 504, 504, 505, 508, 519, 614, 617, 621, 632, 787, 787, 789, 790, 792, 796, 796, 803, 848, 848, 851, 851, 917, 919, 923, 925, 1101, 1101, 1108, 1109, 1344, 1347, 1351, 1358, 1368, 1376, 1379, 1381, 1459, 1463, 1464, 1465, 1468, 1469, 1472, 1474, 1597, 1599, 1621, 1623, 1646, 1647, 1650, 1659, 1661, 1672, 1686, 1745, 3140, 3140, 3145, 3145], "frequencies_at_zone_boundary_cm-1": {"q = (0, 1/2, 0)": [7, 7, 37, 37, 55, 55, 73, 73, 89, 89, 108, 108, 112, 112, 133, 133, 144, 144, 151, 151, 152, 152, 161, 161, 171, 171, 187, 187, 195, 195, 198, 198, 208, 208, 209, 209, 217, 217, 238, 238, 239, 239, 247, 247, 255, 255, 264, 264, 272, 272, 279, 279, 283, 283, 293, 293, 300, 300, 308, 308, 311, 311, 333, 333, 409, 409, 415, 415, 487, 487, 503, 503, 508, 508, 513, 513, 617, 617, 625, 625, 787, 787, 790, 790, 793, 793, 800, 800, 848, 848, 851, 851, 920, 920, 922, 922, 1101, 1101, 1109, 1109, 1349, 1349, 1356, 1356, 1372, 1372, 1380, 1380, 1461, 1461, 1465, 1465, 1470, 1470, 1472, 1472, 1598, 1598, 1620, 1620, 1653, 1653, 1661, 1661, 1675, 1675, 1742, 1742, 3140, 3140, 3145, 3145], "q = (1/2, 0, 0)": [16, 16, 63, 63, 76, 76, 80, 80, 92, 92, 94, 94, 112, 112, 132, 132, 135, 135, 153, 153, 162, 162, 164, 164, 165, 165, 186, 186, 196, 196, 203, 203, 208, 208, 212, 212, 223, 223, 230, 230, 234, 234, 244, 244, 255, 255, 260, 260, 269, 269, 276, 276, 278, 278, 286, 286, 291, 291, 298, 298, 322, 322, 326, 326, 404, 404, 425, 425, 492, 492, 496, 496, 505, 505, 513, 513, 615, 615, 627, 627, 789, 789, 791, 791, 795, 795, 808, 808, 849, 849, 850, 850, 918, 918, 924, 924, 1105, 1105, 1105, 1105, 1346, 1346, 1353, 1353, 1374, 1374, 1388, 1388, 1461, 1461, 1464, 1464, 1468, 1468, 1474, 1474, 1612, 1612, 1612, 1612, 1645, 1645, 1657, 1657, 1659, 1659, 1718, 1718, 3142, 3142, 3143, 3143], "q = (1/2, 0, 1/2)": [26, 26, 76, 76, 77, 77, 88, 88, 102, 102, 104, 104, 120, 120, 124, 124, 136, 136, 157, 157, 159, 159, 159, 159, 180, 180, 180, 180, 190, 190, 202, 202, 209, 209, 210, 210, 230, 230, 232, 232, 245, 245, 248, 248, 255, 255, 261, 261, 268, 268, 272, 272, 280, 280, 281, 281, 296, 296, 309, 309, 316, 316, 321, 321, 405, 405, 421, 421, 494, 494, 498, 498, 505, 505, 514, 514, 615, 615, 627, 627, 790, 790, 791, 791, 794, 794, 800, 800, 849, 849, 850, 850, 918, 918, 924, 924, 1105, 1105, 1105, 1105, 1346, 1346, 1354, 1354, 1377, 1377, 1378, 1378, 1461, 1461, 1464, 1464, 1468, 1468, 1476, 1476, 1601, 1601, 1634, 1634, 1648, 1648, 1655, 1655, 1675, 1675, 1719, 1719, 3142, 3142, 3143, 3143], "q = (0, 1/2, 1/2)": [34, 34, 62, 62, 70, 70, 81, 81, 99, 99, 105, 105, 126, 126, 129, 129, 137, 137, 140, 140, 161, 161, 167, 167, 170, 170, 185, 185, 193, 193, 207, 207, 210, 210, 222, 222, 224, 224, 231, 231, 247, 247, 253, 253, 257, 257, 261, 261, 263, 263, 274, 274, 280, 280, 282, 282, 294, 294, 301, 301, 318, 318, 323, 323, 403, 403, 420, 420, 495, 495, 501, 501, 505, 505, 514, 514, 620, 620, 624, 624, 786, 786, 790, 790, 796, 796, 797, 797, 850, 850, 850, 850, 921, 921, 921, 921, 1101, 1101, 1109, 1109, 1348, 1348, 1351, 1351, 1377, 1377, 1381, 1381, 1460, 1460, 1466, 1466, 1472, 1472, 1473, 1473, 1596, 1596, 1617, 1617, 1658, 1658, 1664, 1664, 1671, 1671, 1743, 1743, 3140, 3140, 3145, 3145], "q = (0, 0, 1/2)": [47, 47, 56, 56, 64, 64, 78, 78, 108, 108, 108, 108, 121, 121, 122, 122, 134, 134, 154, 154, 161, 161, 167, 167, 168, 168, 179, 179, 185, 185, 201, 201, 220, 220, 224, 224, 232, 232, 234, 234, 245, 245, 250, 250, 250, 250, 260, 260, 268, 268, 277, 277, 278, 278, 283, 283, 289, 289, 297, 297, 317, 317, 329, 329, 405, 405, 418, 418, 493, 493, 502, 502, 507, 507, 513, 513, 615, 615, 628, 628, 786, 786, 790, 790, 793, 793, 800, 800, 849, 849, 850, 850, 918, 918, 924, 924, 1101, 1101, 1109, 1109, 1346, 1346, 1353, 1353, 1378, 1378, 1381, 1381, 1460, 1460, 1468, 1468, 1468, 1468, 1475, 1475, 1593, 1593, 1636, 1636, 1646, 1646, 1656, 1656, 1670, 1670, 1744, 1744, 3140, 3140, 3145, 3145], "q = (1/2, 1/2, 0)": [51, 51, 51, 51, 67, 67, 67, 67, 96, 96, 96, 96, 125, 125, 125, 125, 148, 148, 148, 148, 158, 158, 158, 158, 179, 179, 179, 179, 195, 195, 195, 195, 210, 210, 210, 210, 227, 227, 227, 227, 236, 236, 236, 236, 262, 262, 262, 262, 276, 276, 276, 276, 285, 285, 285, 285, 290, 290, 290, 290, 324, 324, 324, 324, 413, 413, 413, 413, 494, 494, 494, 494, 510, 510, 510, 510, 621, 621, 621, 621, 790, 790, 790, 790, 801, 801, 801, 801, 850, 850, 850, 850, 921, 921, 921, 921, 1105, 1105, 1105, 1105, 1351, 1351, 1351, 1351, 1379, 1379, 1379, 1379, 1462, 1462, 1462, 1462, 1471, 1471, 1471, 1471, 1611, 1611, 1611, 1611, 1652, 1652, 1652, 1652, 1694, 1694, 1694, 1694, 3143, 3143, 3143, 3143], "q = (1/2, 1/2, 1/2)": [63, 63, 63, 63, 87, 87, 87, 87, 98, 98, 98, 98, 118, 118, 118, 118, 146, 146, 146, 146, 162, 162, 162, 162, 180, 180, 180, 180, 193, 193, 193, 193, 217, 217, 217, 217, 227, 227, 227, 227, 243, 243, 243, 243, 260, 260, 260, 260, 269, 269, 269, 269, 283, 283, 283, 283, 304, 304, 304, 304, 317, 317, 317, 317, 413, 413, 413, 413, 496, 496, 496, 496, 510, 510, 510, 510, 621, 621, 621, 621, 790, 790, 790, 790, 797, 797, 797, 797, 850, 850, 850, 850, 921, 921, 921, 921, 1105, 1105, 1105, 1105, 1350, 1350, 1350, 1350, 1377, 1377, 1377, 1377, 1462, 1462, 1462, 1462, 1473, 1473, 1473, 1473, 1611, 1611, 1611, 1611, 1655, 1655, 1655, 1655, 1702, 1702, 1702, 1702, 3142, 3142, 3142, 3142]}, "dispersion_cm-1": {"(ζ, 0, 0)": {"ζ = 0": [-40, 0, 0, 0, 58, 60, 73, 75, 79, 93, 104, 104, 110, 119, 130, 135, 140, "…", 1758, 3140, 3141, 3145, 3145], "ζ = 1/4*": [-25, 23, 35, 60, 61, 61, 78, 83, 89, 91, 98, 98, 110, 112, 126, "…", 1744, 3141, 3142, 3144, 3145], "ζ = 1/2": [16, 16, 63, 63, 76, 76, 80, 80, 92, 92, 94, 94, 112, 112, 132, 132, 135, 135, 153, 153, 162, 162, 163, 163, 165, 165, 186, 186, 196, 196, "…", 1657, 1657, 1659, 1659, 1718, 1718, 3142, 3142, 3143, 3143]}, "(0, ζ, 0)": {"ζ = 0": [-40, 0, 0, 0, 58, 60, 73, 75, 79, 100, 104, 104, 110, 122, 130, 135, 140, "…", 1745, 3140, 3140, 3145, 3145], "ζ = 1/4*": [-34, 17, 18, 41, 54, 66, 67, 71, 80, 97, 99, 109, 110, 128, 130, "…", 1744, 3140, 3140, 3145, 3145], "ζ = 1/2": [7, 7, 37, 37, 55, 55, 73, 73, 89, 89, 108, 108, 112, 112, 133, 133, 144, 144, 151, 151, 152, 152, 161, 161, 171, 171, 187, 187, 195, 195, "…", 1661, 1661, 1675, 1675, 1742, 1742, 3140, 3140, 3145, 3145]}, "(0, 0, ζ)": {"ζ = 0": [-40, 0, 0, 0, 58, 60, 73, 75, 79, 93, 104, 104, 110, 119, 130, 135, 140, "…", 1745, 3140, 3140, 3145, 3145], "ζ = 1/4*": [-17, 32, 35, 51, 65, 71, 77, 79, 86, 95, 109, 112, 114, 120, 121, "…", 1746, 3140, 3140, 3145, 3146], "ζ = 1/2": [47, 47, 56, 56, 64, 64, 78, 78, 108, 108, 108, 108, 121, 121, 122, 122, 134, 134, 154, 154, 161, 161, 167, 167, 168, 168, 179, 179, 185, 185, "…", 1656, 1656, 1670, 1670, 1744, 1744, 3140, 3140, 3145, 3145]}}, "density_of_states": {"bin_width_cm-1": 200, "percent_of_modes": [23, 25, 9, 8, 7, 3, 6, 7, 8, 0, 0, 0, 0, 0, 0, 3], "percent_imaginary": 0.1}, "mean_frequency_cm-1": null, "zero_point_energy_meV_per_atom": null, "vibrational_entropy_J_per_K_mol_atoms": null, "isochoric_heat_capacity_J_per_K_mol_atoms": null}, "ground_state": {"method": "r²SCAN+rVV10", "program": "our DFT code", "energy_above_hull_meV_per_atom": 73, "magnetic_order_without_4f_moments": "none"}, "notes_on_the_results": {"notes": ["There are imaginary modes at 1 of the 8 wavevectors that were calculated. The lowest calculated mode is 40i cm⁻¹ at Γ. It has 54% of its kinetic energy on O, 32% on C and 14% on H. H moves furthest. So the crystal would distort at 0 K, unless zero-point motion prevents it. Heat can make such a structure stable, which harmonic phonons can't show.", "The optical frequencies at Γ are without the shift of the longitudinal modes, which takes none above the highest.", "The sums over the modes don't count as values, since they need every mode to be real. With every imaginary mode, which is 0.1% of all, taken as a real one of the same size, the sums over the zone give a mean frequency of 709 cm⁻¹, a zero-point energy of 131.9 meV per atom, and at 298 K an entropy of 16.1 and a heat capacity of 14.2 J/(K·mol of atoms). The lowest gap in the spectrum runs from 334 to 399 cm⁻¹."]}, "run_times": {"this_property": ["Our DFT code, r²SCAN+rVV10 single point, 164 runs: from 16 s (44 atoms, 32 k-points) to 1.9 min (88 atoms, 16 k-points) on 16 vCPUs, summing to 1.9 h.", "Our DFT code, r²SCAN DFPT permittivity and Born charges with their ground state (44 atoms, 24 k-points): 4.0 min on 16 vCPUs (Intel Xeon).", "phonopy, phonon spectrum and thermal properties from given force constants (44 atoms): 30 s on 4 vCPUs (Intel Xeon).", "phonopy, phonon density of states from given force constants (44 atoms): 5 s on 4 vCPUs (Intel Xeon).", "phonopy, phonon dispersion from given force constants (44 atoms): 3 s on 4 vCPUs (Intel Xeon).", "Together these used 31 vCPU-hours."]}}